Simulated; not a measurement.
{"formula": "MgCoGe2O6", "space_group": "P-1", "property": "lattice thermal conductivity", "of": {"temperature_K": 600}, "method": {"name": "the phonons' Boltzmann equation with three-phonon, four-phonon and isotope scattering but none by spins, and wave-like tunnelling between branches, on forces from r²SCAN+U", "program": "The DFT code, phono3py 4.13 and FourPhonon 1.3, with our own scripts for the force constants", "known_error": "In our test of r²SCAN near 300 K on 44 crystals that are bonded in three dimensions, it lay typically 13% above single crystals' measured values and 50% above polycrystals', and one in ten was off by a factor of 2. None of those was a metal or a magnet, or held hydrogen."}, "notes": ["The crystal is taken as perfectly ordered, and any mixing of its elements on one kind of site, as in a solid solution, would usually lower the conductivity, and greatly if their masses differ widely.", "The conductivity is a mean over directions, for the perfect lattice as it is at 0 K, whether or not that survives to this temperature.", "The force constants were fitted to the forces in 70 randomly displaced supercells, with Born charges found by perturbation theory with PBEsol+U, on the crystal as relaxed in that, with a U of 3.32 eV on Co.", "The forces are those of the antiferromagnetic state that was calculated, at 0 K. Heat that the spins carry is left out, and so is their scattering of phonons. That scattering would lower the lattice's part, above all where the spins are disordered. In our test at 300 K, MnF₂, MnO and MnTe, and NiO and Fe₂O₃ with a U, came out at 0.7 to 1.4 times their measured conductivities, but Cr₂O₃ at 3.4 times.", "The strongest bonds set the cubic forces' share, which says little of a loosely held atom.", "The carriers' medians are weighted by the heat that each mode carries, and that of the free path needn't be the product of the other two. These medians follow whichever modes still carry the heat, so more scattering can raise them.", "Branches are counted from the lowest at each wavevector.", "The phonons' mesh has 343 wavevectors, and a listed mode's share of the heat is that of all its equivalent wavevectors together. The modes nearest Γ also stand for the longer waves that the mesh misses, so their shares, and those of the lowest frequencies, depend on the mesh.", "Tunnelling between branches is in the conductivity, and is left out of the shares of the heat and of the medians.", "An element's sites are numbered in the order in which the structure lists them.", "The heat capacity and the diffusivity too are the vibrations' alone.", "Wavevectors q are in the reciprocal axes of the conventional cell.", "The remaining notes are on the crystal's structure and ground state.", "In our tests on oxides, the gap in r²SCAN with a U missed measured ones by 0.5 eV on average, and was about as often too wide as too narrow.", "r²SCAN+U can choose the wrong magnetic order, or give one to a crystal that really has none.", "With a U, an order of the d orbitals can distort a crystal far more than it really does."], "caution": "Some of these results are doubtful; see the notes after them.", "values": {"conductivity_W_per_m_K": 5.4, "conductivity_by_axis_W_per_m_K": {"a": 6.7, "b": 4.6, "c": 4.6}, "principal_conductivities_W_per_m_K": [4.4, 4.7, 7.1], "isotopically_pure_conductivity_W_per_m_K": 5.4, "conductivity_in_100_nm_grains_W_per_m_K": 4.0, "conductivity_by_axis_within_one_100_nm_grain_W_per_m_K": {"a": 5.0, "b": 3.4, "c": 3.4}, "frequency_below_which_heat_is_carried_in_100_nm_grains_cm-1": {"50%": 89, "90%": 236}, "percent_of_heat_by_the_lowest_three_branches_in_100_nm_grains": 71, "lattice_thermal_diffusivity_mm2_per_s": 1.6, "isochoric_heat_capacity_MJ_per_m3_K": 3.43, "heat_carriers": {"median_free_path_nm": 31, "median_speed_km_per_s": 3.6, "median_lifetime_ps": 7.4, "percent_of_heat_capacity_that_carries_half_the_heat": 0.53}, "frequency_below_which_heat_is_carried_cm-1": {"50%": 72, "90%": 194}, "percent_of_heat_by_frequency_cm-1": {"0 to 50": 29, "50 to 100": 43, "100 to 150": 14, "150 to 200": 6, "200 to 250": 3, "250 to 300": 2, "over 300": 4}, "percent_of_heat_by_branch": {"1": 23, "2": 35, "3": 21, "4": 3, "5": 2, "6": 1, "7 to 60": 15}, "modes_that_carry_the_most_heat": [{"branch": 2, "at": "q = (1/7, 0, 0)", "equivalent_wavevectors": 2, "frequency_cm-1": 36, "speed_km_per_s": 3.9, "lifetime_ps": 42, "percent_of_heat": 3.2}, {"branch": 2, "at": "q = (0, 0, 1/7)", "equivalent_wavevectors": 2, "frequency_cm-1": 26, "speed_km_per_s": 3.7, "lifetime_ps": 57, "percent_of_heat": 2.9}, {"branch": 3, "at": "q = (1/7, 0, 0)", "equivalent_wavevectors": 2, "frequency_cm-1": 68, "speed_km_per_s": 7.1, "lifetime_ps": 11, "percent_of_heat": 2.8}, {"branch": 3, "at": "q = (0, 1/7, 0)", "equivalent_wavevectors": 2, "frequency_cm-1": 50, "speed_km_per_s": 6.8, "lifetime_ps": 13, "percent_of_heat": 2.3}, {"branch": 3, "at": "q = (0, 0, 1/7)", "equivalent_wavevectors": 2, "frequency_cm-1": 49, "speed_km_per_s": 6.8, "lifetime_ps": 13, "percent_of_heat": 2.3}, {"branch": 1, "at": "q = (0, 1/7, 0)", "equivalent_wavevectors": 2, "frequency_cm-1": 24, "speed_km_per_s": 3.6, "lifetime_ps": 43, "percent_of_heat": 2.1}, {"branch": 2, "at": "q = (0, 1/7, 0)", "equivalent_wavevectors": 2, "frequency_cm-1": 26, "speed_km_per_s": 3.6, "lifetime_ps": 41, "percent_of_heat": 2.0}, {"branch": 1, "at": "q = (1/7, 0, 0)", "equivalent_wavevectors": 2, "frequency_cm-1": 34, "speed_km_per_s": 3.7, "lifetime_ps": 26, "percent_of_heat": 1.8}], "heat_capacity_weighted_anharmonic_linewidth_percent_of_frequency": 3.1, "cubic_forces_at_classical_thermal_displacements_percent_of_harmonic": 22, "four_phonon_percent_of_heat_carrying_phonons_scattering": 7, "tunnelling_percent_of_conductivity": 12}, "structure": {"cell": {"a": 5.169, "b": 6.581, "c": 6.586, "alpha": 85.66, "beta": 82.48, "gamma": 82.18}, "sites": [["Mg", "2i", 0.2503, 0.2321, 0.2694], ["Co", "2i", 0.2491, 0.5905, 0.9065], ["Ge", "2i", 0.2097, 0.104, 0.7937], ["Ge", "2i", 0.2913, 0.7076, 0.3957], ["O", "2i", 0.099, 0.9316, 0.2907], ["O", "2i", 0.117, 0.6417, 0.625], ["O", "2i", 0.1346, 0.2903, 0.9747], ["O", "2i", 0.3652, 0.5251, 0.2115], ["O", "2i", 0.3852, 0.8744, 0.859], ["O", "2i", 0.3999, 0.2084, 0.5694]], "relaxed_in": "r²SCAN+U (U = 2.3 eV on Co)", "starting_structure": "a calculated one from the Materials Project"}, "ground_state": {"method": "r²SCAN+U", "program": "dft", "energy_above_hull_meV_per_atom": 8, "magnetic_order": "antiferromagnetic"}, "notes_on_the_results": {"notes": ["Those differ slightly, which adds to the error of any difference between the runs, and can by itself fail a check.", "The direction of the lowest principal value lies 40° from the normal to a and b.", "The conductivity would be 7% higher without four-phonon scattering, and unchanged in the relaxation-time approximation.", "Our own correction for the longest sound waves, which phono3py's mesh samples poorly, gives 15% of the conductivity.", "The grains' walls are taken to scatter every phonon. The conductivity in grains includes 0.64 W/(m K) of tunnelling, which was calculated again with the walls' scattering added to the modes' widths. The values by axis within one grain include tunnelling.", "Tunnelling isn't calculated again for the mean values without four-phonon scattering and with one isotope of each element, but is held at 0.64 W/(m K).", "By the fitted force constants, the lowest optical mode at Γ is 116 cm⁻¹, with 64% of its kinetic energy on Ge (33% on Ge1 and 31% on Ge2), 20% on O and 10% on Co; and the lowest mode of the waves that double the cell, at q = (0, 1/2, 0), is 77 cm⁻¹, moving the atoms mostly along c, with 49% of its kinetic energy on Ge (30% on Ge2 and 19% on Ge1), 23% on O and 22% on Co. A mode can be low because its atoms are heavy, so these shares needn't show which atom is held most loosely.", "A separate calculation of its harmonic spectrum, by frozen waves, found no imaginary mode at its own wavevectors.", "The remaining notes are on the crystal's structure and ground state.", "The crystal's structure is within 0.1 Å of space group C2/c.", "The crystal's relaxation began in space group C2/c with 20 atoms in the primitive cell, and didn't keep that symmetry."]}, "run_times": {"this_property": ["Drawing of randomly displaced supercells: 7 s on 4 vCPUs (AMD EPYC).", "r²SCAN+U single point, with its SCF unconverged, 10 runs (spin-polarised): from 14 min (160 atoms, 2 k-points) to 3.3 h (200 atoms, 4 k-points) on 16 vCPUs (AMD EPYC), summing to 11 h.", "r²SCAN+U single point, 10 runs (spin-polarised): from 30 min (160 atoms, 2 k-points) to 2.7 h (200 atoms, 4 k-points) on 32 vCPUs, summing to 16 h.", "r²SCAN+U single point (120 atoms, 3 k-points, spin-polarised): 34 min on 16 vCPUs (AMD EPYC).", "r²SCAN+U single point, 63 runs (spin-polarised): from 64 s (120 atoms, 4 k-points) to 20 min (200 atoms, 6 k-points) on 16 vCPUs, summing to 5.7 h.", "PBEsol+U single point, 2 runs (40 atoms, 24 k-points, spin-polarised): 14 to 16 s each on 16 vCPUs (AMD EPYC).", "PBEsol+U search for the lowest filling of the orbitals (40 atoms, 6 k-points, spin-polarised, light settings): 3.8 min on 4 vCPUs (AMD EPYC).", "PBEsol+U relaxation, 2 runs (40 atoms, spin-polarised): 34 s (24 k-points, 7 steps) and 49 s (96 k-points, 2 steps) on 16 vCPUs (AMD EPYC).", "PBEsol+U single point with band energies, 2 runs (40 atoms, 96 k-points, spin-polarised): 42 s (bands at 25 k-points) and 65 s (bands at 69 k-points) on 16 vCPUs (AMD EPYC).", "PBEsol+U DFPT permittivity and Born charges with their ground state (40 atoms, 40 k-points, 160-point k-mesh for the field's response in a reduced basis, spin-polarised): 13 min on 32 vCPUs (Intel Xeon).", "phono3py and FourPhonon, phonon Boltzmann transport with three-phonon scattering and randomly sampled four-phonon processes, after a fit of force constants to given forces (20 atoms, 343 three-phonon q-points): 22 min on 16 vCPUs (AMD EPYC).", "Together these used 806 vCPU-hours."]}}